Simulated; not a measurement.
{"formula": "Ni2AgGa2", "space_group": "P4/mbm", "property": "electric field gradients and quadrupole couplings", "method": {"name": "r²SCAN", "program": "our DFT code", "known_error": "In our tests on 74 crystals, 83 quadrupole couplings of various elements lay typically 10% from the measured ones, and within 25% four times in five, though small ones can be far off."}, "notes": ["The gradients are for atoms at rest. Vzz is the tensor's principal value of largest size. A coupling is the size of eQVzz/h, for the isotope's tabulated quadrupole moment Q (Stone, IAEA, INDC(NDS)-0833, 2021).", "The gradient at Ni is less sure than the known error says. In our repeats of gradients over 0.3 × 10²¹ V/m² that passed our other checks, our DFT code's and VASP's sizes differed by over a quarter at 17 of 48 sites of Ni and 12 of 44 of Ir, against 4% of all others."], "caution": "Some of these results are doubtful; see the notes after them.", "structure": {"cell": {"a": 6.984, "c": 2.721}, "sites": [["Ni", "4g", 0.1337, 0.6337, 0], ["Ag", "2a", 0, 0, 0], ["Ga", "4h", 0.3384, 0.8384, 0.5]], "relaxed_in": "r²SCAN", "starting_structure": "a calculated one from the Alexandria database"}, "values": {"sites": {"Ni": {"Vzz_1e21_V_per_m2": 0.42, "asymmetry": 0.59, "isotope": "61Ni", "quadrupole_coupling_size_MHz": 1.65, "highest_NQR_line_MHz": 0.871}, "Ag": {"Vzz_1e21_V_per_m2": 4.13, "asymmetry": 0.0}, "Ga": {"Vzz_1e21_V_per_m2": -6.18, "asymmetry": 0.81, "Vzz_axis": "at right angles to c", "isotope": "69Ga", "quadrupole_coupling_size_MHz": 25.6, "highest_NQR_line_MHz": 14.1}}}, "ground_state": {"method": "r²SCAN", "program": "our DFT code", "energy_above_hull_meV_per_atom": 91, "magnetic_order": "none"}, "notes_on_the_results": {"notes": ["By Löwdin's projections, Ga's p orbital along the axis of Vzz holds 0.92 electrons, and the two across it 0.84 each on average. These counts move charge from anions to cations, so they compare only between sites with like neighbours, and to about 0.03 electron. In our tests an imbalance of under 0.2 electron followed the gradient poorly.", "At Ni and Ag, a coarser mesh of k-points may change the gradient by up to a quarter, or by 0.04 × 10²¹ V/m² where it is small.", "Where the asymmetry is near 1, Vzz's sign and axis say little."]}, "run_times": {"this_property": ["Our DFT code, r²SCAN single point with electric field gradients (10 atoms, 2,940 k-points): 32 s on 16 vCPUs (Intel Xeon).", "Our DFT code, r²SCAN single point with electric field gradients (10 atoms, 1,400 k-points): 78 s on 4 vCPUs (Intel Xeon).", "Our DFT code, r²SCAN single point (10 atoms, 648 k-points): 63 s on 4 vCPUs (Intel Xeon).", "Together these used 18 vCPU-minutes."]}}